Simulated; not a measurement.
{"formula": "Y4GeTe4", "space_group": "C2/m", "property": "electric field gradients and quadrupole couplings", "method": {"name": "r²SCAN+rVV10", "program": "dft", "known_error": "In our tests on 74 crystals, 83 quadrupole couplings of various elements lay typically 10% from the measured ones, and within 25% four times in five, though small ones can be far off."}, "notes": ["The gradients are for atoms at rest. Vzz is the tensor's principal value of largest size. A coupling is the size of eQVzz/h, for the isotope's tabulated quadrupole moment Q (Stone, IAEA, INDC(NDS)-0833, 2021). A site's number counts its element's sites in the structure's order.", "Spin–orbit coupling is left out, which can move the gradients at and beside Te. In our tests it moved some heavy elements' by next to nothing, and Bi's in Bi₂Se₃ by over half."], "caution": "Some of these results are doubtful; see the notes after them.", "values": {"sites": {"Y1": {"Vzz_1e21_V_per_m2": -1.92, "asymmetry": 0.13}, "Y2": {"Vzz_1e21_V_per_m2": 0.47, "asymmetry": 0.54}, "Ge": {"Vzz_1e21_V_per_m2": 0.33, "asymmetry": 0.14, "Vzz_axis": "along a", "isotope": "73Ge", "quadrupole_coupling_size_MHz": 1.57, "highest_NQR_line_MHz": 0.262}, "Te1": {"Vzz_1e21_V_per_m2": -6.3, "asymmetry": 0.1}, "Te2": {"Vzz_1e21_V_per_m2": 3.48, "asymmetry": 0.97}}}, "structure": {"cell": {"a": 14.326, "b": 4.29, "c": 10.53, "beta": 120.02}, "sites": [["Y", "4i", 0.1922, 0, 0.2917], ["Y", "4i", 0.4102, 0, 0.0944], ["Ge", "2a", 0, 0, 0], ["Te", "4i", 0.1945, 0, 0.7979], ["Te", "4i", 0.3987, 0, 0.5952]], "relaxed_in": "r²SCAN+rVV10", "starting_structure": "a guess, made by putting other elements into another crystal's structure, and relaxing or resizing it with learned potentials"}, "ground_state": {"method": "r²SCAN+rVV10", "program": "dft", "energy_above_hull_meV_per_atom": 0, "magnetic_order": "none"}, "notes_on_the_results": {"notes": ["By Löwdin's projections, Ge's p orbital along the axis of Vzz holds 1.18 electrons, and the two across it 1.17 each on average. These counts move charge from anions to cations, so they compare only between sites with like neighbours, and to about 0.03 electron. In our tests an imbalance of under 0.2 electron followed the gradient poorly.", "At Y1, Y2, Te1 and Te2, a coarser mesh of k-points may change the gradient by up to a quarter, or by 0.04 × 10²¹ V/m² where it is small.", "Where the asymmetry is near 1, Vzz's sign and axis say little.", "The remaining notes are on the crystal's structure and ground state.", "The ground state's bands, in r²SCAN+rVV10, touch or overlap only slightly, and that functional can close a real gap."]}, "run_times": {"this_property": ["r²SCAN+rVV10 single point with electric field gradients, 2 runs (9 atoms): 21 s (735 k-points) and 39 s (1,600 k-points) on 16 vCPUs (AMD EPYC).", "r²SCAN+rVV10 single point (9 atoms, 300 k-points): 18 s on 16 vCPUs (AMD EPYC).", "Together these used 21 vCPU-minutes."]}}